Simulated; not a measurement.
{"formula": "Ba2SrBiO6", "space_group": "R-3", "property": "magnetic ordering temperature, exchange couplings and magnons", "method": {"name": "r²SCAN linear response, with a classical Monte Carlo", "program": "The DFT code and UppASD 6.0.2"}, "notes": ["These values belong to the calculated collinear order, which may well not be the real one, and another order would have others.", "The spins are turned slightly, with all the electrons free to relax, and the energy is mapped on E = −Σ J e·e over pairs of unit vectors, so a positive J favours parallel spins.", "The Curie–Weiss temperature is much rougher than an ordering temperature, and can have the wrong sign where couplings compete.", "A coupling's neighbours are the number of such pairs that an atom of its first site has, on average.", "The values leave out spin–orbit coupling.", "The remaining notes are on the crystal's structure and ground state.", "r²SCAN can give a metal moments that are too large, or that the real one lacks, and can choose the wrong order."], "caution": "Some of these results are doubtful; see the notes after them.", "structure": {"cell": {"a": 6.323, "c": 14.965}, "sites": [["Ba", "6c", 0, 0, 0.2556], ["Sr", "3a", 0, 0, 0], ["Bi", "3b", 0, 0, 0.5], ["O", "18f", 0.0326, 0.44, 0.2472]], "relaxed_in": "r²SCAN", "starting_structure": "a calculated one from the Alexandria database"}, "values": {"curie_temperature_K": 87, "mean_field_temperature_K": 115, "curie_weiss_temperature_K": 115, "model_keeps_the_order": true, "magnon_bandwidth_meV": 500, "spin_wave_stiffness_meV_Å2": 673, "exchange_stiffness_pJ_per_m": 1.6, "mean_spins_with_what_they_induce_μB": {"O": 0.17}, "chief_couplings": [{"pair": "O–O", "distance_Å": 2.97, "neighbours": 4, "J_meV": 2.65}, {"pair": "O–O", "distance_Å": 3.3, "neighbours": 2, "J_meV": 1.68}, {"pair": "O–O", "distance_Å": 3.57, "neighbours": 2, "J_meV": 0.46}, {"pair": "O–O", "distance_Å": 3.69, "neighbours": 1, "J_meV": 0.89}, {"pair": "O–O", "distance_Å": 3.92, "neighbours": 1, "J_meV": 0.65}, {"pair": "O–O", "distance_Å": 4.19, "neighbours": 1, "J_meV": 7.39}, {"pair": "O–O", "distance_Å": 4.65, "neighbours": 2, "J_meV": 1.14}, {"pair": "O–O", "distance_Å": 4.86, "neighbours": 1, "J_meV": 0.94}, {"pair": "O–O", "distance_Å": 5.09, "neighbours": 1, "J_meV": 0.67}, {"pair": "O–O", "distance_Å": 5.09, "neighbours": 2, "J_meV": 0.4}, {"pair": "O–O", "distance_Å": 5.09, "neighbours": 2, "J_meV": 0.03}, {"pair": "O–O", "distance_Å": 6.18, "neighbours": 2, "J_meV": 0.71}, {"pair": "O–O", "distance_Å": 6.18, "neighbours": 2, "J_meV": 0.48}, {"pair": "O–O", "distance_Å": 6.18, "neighbours": 2, "J_meV": -0.12}]}, "ground_state": {"method": "r²SCAN", "program": "dft", "energy_above_hull_meV_per_atom": 67, "magnetic_order": "ferromagnetic"}, "notes_on_the_results": {"notes": ["No d or f shell in it has a moment of over 0.25 μB, so the model takes the atoms with the largest moments for its spins. Such moments needn't act as rigid spins, so its temperatures may be far off.", "An oxide or a halide without a gap is often a false metal, whose couplings can be far from the real crystal's.", "In this calculation it is a metal.", "All of one atom's couplings add up to: O +29.8 meV. The model fades them out between 12 and 24 Å, and each sum is of the faded ones, though the chief couplings are given whole.", "In the model this order is stable against every small turn, so no spiral, canting or other order lies lower.", "Moments this small change their size as they turn, which the model leaves out, so the temperatures may be wrong by a factor of two or more.", "The magnons are from linear spin-wave theory without anisotropy. The higher magnons would be broadened by the electrons' spin flips. The model holds these small moments at a fixed size, so its magnons may be far off.", "The response is on a k-mesh of 512 points, with a smearing of 0.1 eV.", "A metal's distant couplings converge slowly. In our test on 142 metals of up to 16 atoms, by the force theorem, a k-mesh 1.5 times as fine, with the couplings faded out by 36 Å, changed the mean-field temperature by a median 1%. It changed those stiffnesses and magnon speeds that we would give as values by a median 3%, and one in ten by over 14%, and it reversed the order's stability against small turns in 9 of the metals.", "The remaining notes are on the crystal's structure and ground state.", "The crystal's carriers and moments are those of holes in its anions' p bands. A functional without exact exchange spreads such holes too far, and so can a hybrid on the same symmetric structure. A real crystal would probably trap them, on single anions or in bonds between two, and not be a magnetic metal."]}, "run_times": {"this_property": ["r²SCAN single point (10 atoms, 98 k-points, spin-polarised, light settings): 9 s on 4 vCPUs (AMD EPYC).", "r²SCAN single point with exchange couplings (10 atoms, 8×8×8 k-mesh, spin-polarised): 5.5 min on 8 vCPUs (Intel Xeon).", "UppASD, classical Heisenberg Monte Carlo temperature scan with the model's ground state and spin waves (6 spins and 6,033 couplings per cell, supercells of some thousands of spins): 6.4 min on 2 vCPUs (Intel Xeon).", "Together these used 58 vCPU-minutes."]}}